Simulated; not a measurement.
{"formula": "ErO(OH)", "space_group": "P2_1/m", "property": "large polarons", "method": {"name": "r²SCAN, by Fröhlich's model and Feynman's solution of it, from the band masses, the Born charges and the vibrations at Γ", "program": "our DFT code", "known_error": "In our tests on six simple semiconductors and halides, the electrons' coupling lay within 20% of the value that follows from measurements in five (listed by Devreese, arXiv:cond-mat/0004497) and was half of it in CuCl (whose measured phonon we took from memory), and holes, edges of d or f bands and compounds of Pb, Bi or Po weren't tested; none of those tests used our PAW files with 4f in the core."}, "notes": ["With 4f held in the core, the band edges are those of the other electrons, and the real crystal may have a 4f level between them.", "Masses are in electron masses, at the polar phonons' energy from each band edge, and α is the Fröhlich coupling. The model leaves out short-range forces, which can trap a carrier whatever its α.", "Here k is in the reciprocal vectors of the cell that is given.", "The remaining notes are on the crystal's structure and ground state.", "Er is calculated as trivalent, with its 4f electrons held in the core, so their moment and levels are left out. Its PAW file is pslibrary's, regenerated with an added f projector that was set by agreement with VASP.", "The gap in r²SCAN is usually too narrow, but the 4f levels that are left out, above all Pr's and Tb's, can really lie inside a wide gap, and make the real one narrower still."], "caution": "Some of these results are doubtful; see the notes after them.", "structure": {"cell": {"a": 4.26, "b": 3.579, "c": 5.88, "beta": 109.17}, "sites": [["Er", "2e", 0.1671, 0.25, 0.3112], ["O", "2e", 0.7332, 0.25, 0.4478], ["O", "2e", 0.7504, 0.25, 0.9378], ["H", "2e", 0.5176, 0.25, 0.9195]], "relaxed_in": "r²SCAN", "starting_structure": "a calculated one from the Materials Project"}, "values": {"electron_frohlich_coupling": 2.35, "electron_polaron_binding_meV": 150, "electron_polaron_mass_m_e": 0.72, "hole_frohlich_coupling": 4.68, "hole_polaron_binding_meV": 312, "hole_polaron_mass_m_e": null, "mean_longitudinal_polar_phonon_meV": 62}, "ground_state": {"method": "r²SCAN", "program": "our DFT code", "energy_above_hull_meV_per_atom": 0, "magnetic_order_without_4f_moments": "none"}, "notes_on_the_results": {"notes": ["ε∞ is 3.49 and ε₀ is too large to be sure of, and 1/ε∞ − 1/ε₀, as a mean over directions, is 0.232. The longitudinal polar modes that screen most lie between 29 and 88 meV. One mean stands for them only roughly.", "Electrons, at Γ: the conductivity mass is 0.45, and α uses ⟨√m⟩² = 0.45. Summed over the polar modes, α is 2.35, and with a mean phonon of 62 meV the length √(ħ/2mω) is 11.7 Å. The polaron is bound by 150 meV, and its mass is 0.72.", "Holes, at the zone-boundary point k = (0, 0, 0.5): the conductivity mass is 1.5, and α uses ⟨√m⟩² = 1.8. Summed over the polar modes, α is 4.68, and with a mean phonon of 62 meV the length √(ħ/2mω) is 5.8 Å. The polaron is bound by 312 meV, and its mass is 9.1. With the band's anisotropy, the coupling is taken to add to the polaron's mass as α = 5.86 would in a round band. By direction and band, the masses run from about 0.79 to 10 or more, so one mass stands for them only roughly. The polaron's mass counts as no value, since at so strong a coupling it rises steeply with any error in α, and the carrier may trap itself."]}, "run_times": {"this_property": ["Our DFT code, r²SCAN DFPT Γ-point phonons, permittivity and Born charges with their ground state (8 atoms, 96 k-points, 128-point k-mesh for the field's response in a reduced basis, 384-point k-mesh for the sum of the electric susceptibility): 84 s on 16 vCPUs (AMD EPYC).", "Our DFT code, r²SCAN single point with band energies, 2 runs (8 atoms, 96 k-points, bands at 105 k-points): 9 to 12 s each on 4 vCPUs (AMD EPYC).", "Together these used 24 vCPU-minutes."]}}